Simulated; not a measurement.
{"property": "binding energies and charge levels of a defect pair", "host": "β-Ga₂O₃", "formula": "Ga2O3", "space_group": "C2/m", "defect": "F on a site of O next to In on a site of Ga", "symbol": "F_O–In_Ga", "method": "The defects' values and the gaps are calculated by DFT, and not measured. The main ones are the hybrid HSE06's, with PBE0's and r²SCAN's beside them where those were obtained. The program is the DFT code, a plane-wave PAW code, at 420 eV, with one mean-value k-point in each supercell. In every functional the cell is held at r²SCAN's lattice, and the host's sites and the distances between them are r²SCAN's. At each charge r²SCAN relaxed many starts in the small cell (sites, bonds made or broken, spins and random moves), and the best of those in the main cell. HSE06 then relaxed the best few at the charges that might be stable, with further starts where a carrier might settle on one atom. PBE0, whose gap is wider, relaxed HSE06's lowest states again. Charged cells have Kumagai and Oba's correction (Phys. Rev. B 89, 195205), by our own code, with the static permittivity. Band edges are the perfect crystal's in the same functional, a hybrid's from a coarse mesh plus r²SCAN's change to a fine one, and they aren't shifted to the measured gap. As a check of the size, r²SCAN's lowest structures were relaxed again in the large cell. There is no spin–orbit coupling, dispersion term or vibrational energy. Each run's spin is collinear and fixed. Open shells with no net spin were tried only on dangling bonds in a covalent crystal, or where some moments had turned over by themselves. Holes on separate anions were mostly tried only with parallel spins, so their net spin is undecided.", "known_error": "Against 60 measured levels of pairs, most of them in Si and none a deep one in an oxide, this method's HSE06 missed by 0.09 eV on average and by at most 0.42, so close levels or spins may be in the wrong order, and 14 of the 60 came out metastable or at or beyond a band's edge. Against 18 measured binding energies HSE06 missed by 0.21 eV on average and by at most 0.74, nearly always binding too strongly. Other functionals' values weren't checked against measurements. Levels in wide-gap oxides and nitrides are probably less sure, since they move with the share of exact exchange. The large cell moved about 95% of r²SCAN's levels and bindings by 0.09 eV or less, though it tends to move a layered host's further. Searching 61 defects again, with three times the random moves, found a lower state in HSE06 for 5 of them, by 0.2 to 0.5 eV, and at 7 of 183 stable charges.", "definitions": "The two parts are nearest neighbours of their kinds of site, and an interstitial lies beside its partner or on an atom beside it. A binding energy is the separate parts' energy less the pair's, so it's positive where they attract. At a fixed charge the parts share it in the cheapest way that their counted states allow, which may leave a hole (h⁺) or an electron (e⁻) to the crystal. At a given Fermi level each has its own stable charge, and electrons come and go at that level. A neutral defect is the lowest of its neutral state and its charged ones with their carriers given to the crystal, at the band's edge or self-trapped. Each charge has the lowest sites, shape and spin that were found for it, so a level may join states on unlike sites. Levels are thermodynamic. Stable charges, structures and unlabelled values are HSE06's. A level at or just beyond an edge is of a localised state, and may lie inside the real gap, above all where HSE06's is too narrow. Another functional's values are for the same charges, from its own valence band, and may lie outside its own gap. They're left out where no such state was obtained in it, or its lowest isn't counted. A state isn't counted if a carrier has over 30% of its weight spread on the far half of the atoms, so shallow, hydrogen-like levels are missing, and such a donor or acceptor shows as charged across the gap. Nor is one in which the host breaks down at an extreme charge, by joining its anions with more holes than the parts bring or by further atoms leaving their sites, though most that have a milder charge's shape do count, as do most pairs with v_O at +2. Such states weren't searched in full. A state's energy is its cell's less the perfect cell's, with its electrons exchanged at the valence band's top and no reservoir for its atoms. Its nearest atoms are in Å from its middle. An atom's moment is the spin in its share of the cell, which can be a neighbour's dangling bond's. A small v is a vacancy.", "band_gap_eV": {"HSE06": 4.18, "PBE0": 4.9, "r2SCAN": 3.03}, "binding_energies": {"at_fixed_charge": [{"reaction": "F_O(+1) + In_Ga(0) → F_O–In_Ga(+1)", "binding_eV": {"HSE06": 0.0, "PBE0": 0.0, "r2SCAN": 0.01, "r2SCAN_in_the_large_cell": 0.02}}], "by_fermi_level_in_HSE06": [{"fermi_level": "the host's own trapped hole's", "reaction": "F_O(+1) + In_Ga(0) → F_O–In_Ga(+1)", "binding_eV": {"HSE06": 0.0}}, {"fermi_level": "mid-gap", "reaction": "F_O(+1) + In_Ga(0) → F_O–In_Ga(+1)", "binding_eV": {"HSE06": 0.0}}, {"fermi_level": "the conduction band's bottom", "reaction": "F_O(+1) + In_Ga(0) → F_O–In_Ga(+1)", "binding_eV": {"HSE06": 0.0}}], "between_neutral_defects_in_HSE06": {"binding_eV": {"HSE06": 0.0}, "with_their_carriers_in_the_crystal": ["F_O–In_Ga(+1)", "F_O(+1)"]}, "further_apart_in_r2SCAN": {"charge": 1, "about": "Some pairings beyond nearest neighbours, on the nearest pair's kinds of site, each relaxed once at its spin, with no search. A negative energy means that it's bound more strongly.", "pairings": [{"sites_apart_Å": 3.53, "energy_above_the_nearest_pair_eV": {"r2SCAN": -0.01}}, {"sites_apart_Å": 3.65, "energy_above_the_nearest_pair_eV": {"r2SCAN": 0.01}}, {"sites_apart_Å": 4.4, "energy_above_the_nearest_pair_eV": {"r2SCAN": 0.02}}, {"sites_apart_Å": 4.4, "energy_above_the_nearest_pair_eV": {"r2SCAN": 0.03}}]}}, "stable_charges_in_HSE06": [1], "charge_transition_levels": [], "parts_alone": {"F_O": {"stable_charges_in_HSE06": [1], "charge_transition_levels": []}, "In_Ga": {"stable_charges_in_HSE06": [0], "charge_transition_levels": []}}, "states": [{"method": "HSE06", "charge": 1, "stable_for_fermi_levels_eV": [0.0, 4.18], "net_spin_μB": 0, "structure": "One In lies on a 6-fold site of Ga, with 5 O at 2.05 to 2.16 Å and 1 F at 2.23 Å. One F lies on a 3-fold site of O, with 2 Ga at 1.93 to 2.21 Å and 1 In at 2.23 Å. Those two atoms are 2.23 Å apart.", "energy_eV": {"HSE06": -2061.296}, "of_which_Kumagai_Oba_correction_eV": 0.211, "nearest_atoms": ["In -0.21 -0.84 0.70", "F 0.21 0.84 -0.70", "Ga -0.36 0.75 -2.54", "O -2.21 -0.77 0.24", "O 0.22 -2.43 -0.57", "O 1.80 -0.75 1.35", "O -0.31 -2.42 2.13", "O -0.34 0.85 2.04", "Ga -0.22 2.41 0.79"], "next_state_found": {"method": "HSE06", "higher_by_eV": {"HSE06": 0.16}, "net_spin_μB": 0, "structure": "One F lies on a 4-fold site of O, with 3 Ga at 1.95 to 2.37 Å and 1 In at 2.25 Å. One In lies on a 6-fold site of Ga, with 5 O at 2.04 to 2.18 Å and 1 F at 2.25 Å. Those two atoms are 2.25 Å apart."}}, {"method": "HSE06", "charge": -1, "stable_for_fermi_levels_eV": null, "net_spin_μB": 0, "structure": "One F lies between the sites, with 3 Ga at 1.95 to 2.31 Å, 2 O at 2.33 to 2.43 Å and 1 In at 2.50 Å. One In lies 0.42 Å from a 6-fold site of Ga, with 5 O at 2.13 to 2.45 Å, 1 F at 2.50 Å and 1 Ga at 2.70 Å. A 3-fold site of O is empty, 1.07 Å from the F and 1.63 Å from the In. Those two atoms are 2.50 Å apart.", "energy_eV": {"HSE06": -2052.034}, "of_which_Kumagai_Oba_correction_eV": 0.07}], "search": {"charges_tried": [-1, 0, 1], "r2SCAN_relaxations_in_the_small_cell": 176, "r2SCAN_relaxations_in_the_main_cell": 15, "HSE06_relaxations": 7}, "host_crystal": {"lattice": "relaxed in r²SCAN", "primitive_cell_Å": ["0.0000 3.0389 0.0000", "-1.3883 0.0000 5.6397", "6.1273 -1.5195 0.0024"], "atoms_Å": ["Ga 0.7000 0.0000 1.6630", "Ga 4.0390 1.5195 3.9792", "Ga 3.9246 0.0000 1.0480", "Ga 0.8144 1.5195 4.5941", "O 1.1667 0.0000 3.4363", "O 3.5723 1.5195 2.2059", "O 2.0360 0.0000 0.3591", "O 2.7030 1.5195 5.2830", "O 5.0319 0.0000 4.2674", "O -0.2929 1.5195 1.3748"], "static_permittivity_in_r2SCAN_xx_yy_zz": [10.2, 10.4, 12.2], "supercells": {"small": {"atoms": 80, "nearest_image_Å": 9.5}, "main": {"atoms": 170, "nearest_image_Å": 12.6, "matrix": [[-2, -2, -1], [-4, 1, 0], [1, -1, -2]], "k_point": [0.23, -0.188, -0.083]}, "large": {"atoms": 340, "nearest_image_Å": 16.3}}}, "notes_on_the_results": {"notes_with_values_in_HSE06_unless_they_name_another_method": ["In HSE06 the host traps a hole by itself, 0.24 eV from the band's edge, so a further one that a defect holds no more than 0.05 eV deeper isn't counted."]}, "run_times": ["search of many r²SCAN relaxations, four at a time, in the small cell, 6 runs (80 atoms): 702 to 1,257 s each on 16 vCPUs (AMD EPYC).", "r²SCAN relaxation, in the main cell, 20 runs: 52 to 399 s each on 8 vCPUs (AMD EPYC).", "HSE06 band edges, in the primitive cell (10 atoms): 16 s on 32 vCPUs (AMD EPYC).", "r²SCAN band edges, in the primitive cell, 2 runs (10 atoms): 4 to 44 s each on 32 vCPUs (AMD EPYC).", "HSE06 relaxation, in the main cell, 8 runs: 7 to 8 s each on one H100.", "r²SCAN relaxation, in the large cell: 58 s on 32 vCPUs (AMD EPYC).", "r²SCAN relaxation, in the large cell: 6 s on one H100.", "PBE0 relaxation, in the main cell, 2 runs: 6 to 7 s each on one H100.", "PBE0 band edges, in the primitive cell (10 atoms): 13 s on 32 vCPUs (AMD EPYC)."]}